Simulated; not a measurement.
{"formula": "Ba2RhCuN", "space_group": "P4/mmm", "property": "plasma frequency and Fermi velocity", "method": {"name": "r²SCAN+rVV10", "program": "The DFT code and BoltzTraP2 26.3.1", "known_error": "In our tests on 28 metals, its plasma frequencies missed the measured ones by 13% in the median and were mostly too high, most of all in the magnets Fe and FeSn, at 1.7 and 2.6 times the measured."}, "notes": ["BoltzTraP2 interpolated the bands from 180 irreducible k-points. The sums over the Fermi surface are at 300 K, without spin–orbit coupling. The plasma frequency is Drude's, unscreened. All electrons are taken to have one mean free path λ, which isn't calculated. Correlations that make electrons heavier are left out."], "values": {"plasma_frequency_eV": 4.16, "rms_fermi_velocity_1e5_m_per_s": 6.37, "resistivity_times_mean_free_path_1e-16_ohm_m2": 18.8, "lowest_plasma_frequency_eV": 3.07, "highest_plasma_frequency_eV": 5.76, "resistivity_times_mean_free_path_along_best_axis_1e-16_ohm_m2": 11.0, "resistivity_times_mean_free_path_along_worst_axis_1e-16_ohm_m2": 28.9}, "structure": {"cell": {"a": 5.654, "c": 3.78}, "sites": [["Ba", "2e", 0, 0.5, 0.5], ["Rh", "1a", 0, 0, 0], ["Cu", "1c", 0.5, 0.5, 0], ["N", "1b", 0, 0, 0.5]], "relaxed_in": "r²SCAN+rVV10", "starting_structure": "a calculated one from the Alexandria database"}, "ground_state": {"method": "r²SCAN+rVV10", "program": "dft", "energy_above_hull_meV_per_atom": 60, "magnetic_order": "none"}, "notes_on_the_results": {"notes": ["The plasma frequency is 3.07 eV in the ab plane and 5.76 along c, with a root mean square of 4.16. On their own k-mesh, these sums have 0.40 states per eV and atom at the Fermi level.", "The resistivity times λ is 28.9 × 10⁻¹⁶ Ω m² in the ab plane and 11.0 along c, with a harmonic mean of 18.8."]}, "run_times": {"this_property": ["r²SCAN+rVV10 single point with band energies, 2 runs (5 atoms, 350 k-points): 10 s (bands at 70 k-points) and 12 s (bands at 180 k-points) on 4 vCPUs (AMD EPYC).", "r²SCAN+rVV10 single point with band energies (5 atoms, 350 k-points, bands at 320 k-points): 8 s on 16 vCPUs (AMD EPYC).", "BoltzTraP2, band interpolation and Boltzmann transport, 2 runs (5 atoms, 4 bands): 5 s (70 irreducible k-points) and 5 s (180 irreducible k-points) on 4 vCPUs (AMD EPYC).", "Together these used 4.3 vCPU-minutes."]}}